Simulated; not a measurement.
{"formula": "LaMg2Au2Ge2", "space_group": "R-3m", "property": "orbital make-up of the electronic states", "method": {"name": "r²SCAN, with Löwdin's projections of the states", "program": "our DFT code", "known_error": "In our tests on 61 crystals, our DFT code and VASP agreed within 0.05 eV on a centre and 1 point on a share nine times in ten, but another choice of orbitals often changes a share by 10 to 60% of itself, and typically moves a centre by 0.1 eV, or by 0.3 for an early metal's d and 0.7 for a metal's p."}, "notes": ["Our DFT code projects the states on free atoms' orbitals, made orthogonal by Löwdin's method, and our own script averages over energy, so counts and shares are approximate.", "A shell's centre is the mean energy of the middle 80% of its filled states, over all its element's atoms, and its marks are the means around their 10% and 90% points. Its count includes its share of the bonds, so a formally empty shell has one too.", "Energies are from the Fermi level, and states are counted down to −12 eV, or −17 for La 5d, Ge 4s and Ge 4p. A shell may have gaps between its marks, so its centre is a mean and needn't be a level. Weight in a distant band can pull a mark far out, and the centre too.", "Densities of states are of both spins, and are converged to about 5%, except beside narrow peaks and in dips. Those at the Fermi level are averaged over about 0.1 eV, so beside a steep edge they take in its tail.", "The rest of the states lies in shells that aren't named, such as most elements' outer s, or in no orbital, as between the atoms. Most metals' empty p shells aren't projected on, so their neighbours' counts and shares take in part of that weight.", "The d shell of La is wide enough to take in part of the neighbours' states, so its weight in the filled states and at the Fermi level can be too high.", "The f shell of La is empty in the free atom, so its count is mixed in from other states, and its weight in the filled states and at the Fermi level depends much on the projection.", "These states are calculated without spin–orbit coupling, which would split Au 5d."], "structure": {"cell": {"a": 4.443, "c": 24.901}, "sites": [["La", "3a", 0, 0, 0], ["Mg", "6c", 0, 0, 0.139], ["Au", "6c", 0, 0, 0.4355], ["Ge", "6c", 0, 0, 0.2587]], "relaxed_in": "r²SCAN", "starting_structure": "a calculated one from the Alexandria database"}, "values": {"filled_shells": {"La 5d": {"electrons_per_atom": 2.2, "centre_eV": -2.7, "lower_mark_eV": -8.0, "upper_mark_eV": -0.5}, "La 4f": {"electrons_per_atom": 0.2, "centre_eV": -1.74, "lower_mark_eV": -5.5, "upper_mark_eV": -0.2}, "Au 5d": {"electrons_per_atom": 9.7, "centre_eV": -5.43, "lower_mark_eV": -6.4, "upper_mark_eV": -4.0}, "Ge 4s": {"electrons_per_atom": 1.5, "centre_eV": -8.88, "lower_mark_eV": -10.3, "upper_mark_eV": -3.8}, "Ge 4p": {"electrons_per_atom": 3.5, "centre_eV": -3.06, "lower_mark_eV": -6.4, "upper_mark_eV": -1.0}}, "states_at_the_fermi_level_per_eV_per_atom": 0.22, "mean_states_per_eV_per_atom_in_ranges_from_the_fermi_level": {"−1.5 to 0 eV": 0.31, "−0.3 to 0 eV": 0.21, "0 to 0.3 eV": 0.24, "0 to 1.5 eV": 0.32}, "shares_at_the_fermi_level_percent": {"La 5d": 35, "Ge 4p": 25, "La 4f": 6, "Au 5d": 6, "Ge 4s": 2, "the rest": 27}, "states_at_the_fermi_level_per_eV_per_atom_of_its_element": {"La 5d": 0.54, "La 4f": 0.092, "Au 5d": 0.042, "Ge 4s": 0.014, "Ge 4p": 0.19}}, "ground_state": {"method": "r²SCAN", "program": "our DFT code", "energy_above_hull_meV_per_atom": 47, "magnetic_order": "none"}, "notes_on_the_results": {"notes": ["Within 1.5 eV of the Fermi level the density of states, per eV and atom and averaged over about 0.1 eV, is highest (0.98) at the upper end of that range. Within 1.5 eV of the Fermi level it is lowest (0.083) at +0.75 eV."]}, "run_times": {"this_property": ["Our DFT code, r²SCAN single point with density of states (7 atoms, 9×9×9 k-mesh, 17×17×17 k-mesh for the density of states): 25 s on 16 vCPUs (AMD EPYC)."]}}